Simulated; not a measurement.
{"material": "A free film of polar orthorhombic (Pca2₁) HfO2 with (111) faces, 5 layers of cations thick, at its crystal's own lattice, with 2 × (O replaced by NH) on each face of the cell", "series": ["A free film of polar orthorhombic (Pca2₁) HfO2 with (111) faces, 5 layers of cations thick, at its crystal's own lattice, with both faces ended alike. What changes is the ending.", "A free film of HfO2 with faces that come from the fluorite cube's {111}, 5 layers of cations thick, at its crystal's own lattice, with 2 × (O replaced by NH) on each face of the cell. What changes is the phase and its face.", "A free film of a compound in the phase polar orthorhombic (Pca2₁) with (111) faces, 5 layers of cations thick, at its crystal's own lattice, with 2 × (O replaced by NH) on each face of the cell. What changes is the compound.", "A free film of polar orthorhombic (Pca2₁) HfO2 with (111) faces, 5 layers of cations thick, at its crystal's own lattice, with n × (O replaced by NH) on each face of the cell. What changes is the number n."], "method": "Plane-wave PAW DFT in VASP 6.6.1, with static nuclei and a 600 eV cutoff, on a neutral periodic film of Hf20O36N4H4 with 14 Å of vacuum and a dipole correction. It was cut from the crystal's r²SCAN+rVV10 structure (indexed on a cell of 5.225, 5.015 and 5.038 Å at 90.0°, 90.0° and 90.0°), with a face of 7.108 × 7.242 Å at 60.8°. Energies are on a 1×2 k-mesh that is shifted off Γ. Levels are on a 2×2 one with Γ, which can miss a band's edge, and so are HSE06's energies, as differences from r²SCAN+rVV10's. One-shot HSE06 is HSE06's energy and levels on r²SCAN+rVV10's orbitals, without self-consistency. There is no vibrational energy, substrate or electrode. The learned potential PET-MAD, with an electrostatic term of ours, relaxed 1115 arrangements of a face on 1 cut of the crystal, with the inside held, and then 40 whole films. It also relaxed 1 start made from the forms that like films take at another thickness or strain, in a smaller cell or in a like compound. With steps from PET-MAD, r²SCAN+rVV10 relaxed 6 structures, and this is the lowest that keeps the phase. The others ended +0.05, +0.05, +0.22, +0.24 and +0.26 eV from it. No larger cell was searched, and no other phase unless this film or a like one fell into it. Every atom was free, with no symmetry. The other functionals' values are single points on that structure and on its crystal's. By our own marks, a film keeps its phase if at most a twentieth of its middle layers' bonds break, as few are new, and as vectors they lie within 0.35 Å of the crystal's on average. A bond that moves by over 1.2 Å counts as broken.", "known_errors": ["We have no measured energy for this sort of ending.", "The crystals' ionisation energies in HSE06, one-shot or self-consistent, against 9 from photoemission on oxides and GaN: 7% off on average (our mark is 10%), and 3 are too large in size; the changes between them are 71% off (mark 50%), and 24 of 27 go the right way. This missed our marks.", "A search with twice the effort, from another seed, found a lower form, by over 0.02 J/m², in 3 of 34 films with an ending or moved ions that keep their phase. The largest gain was 0.09 J/m², or 8% of their mean surface energy.", "The records give the forms so found, but a film with no such start may have missed as much.", "With hydrogen on the faces, the levels depend on which of several nearly tied arrangements is lowest. In 33 of our first 94 watered films with several forms, those within 0.1 eV of each other differed by over 0.5 eV in the vacuum's step, and by up to 1.9 eV, or 30% of an ionisation energy.", "In PBEsol, Quantum ESPRESSO's energies for each area differ from VASP's by 1.1% on average, in 82 of our bare films.", "On average over the 348 of our bare HfO2 films that had both, one-shot HSE06 differs from self-consistent HSE06 by 0.3% in the energy for each area, +0.05 eV (+0.6%) in the ionisation energy and +0.13 eV (+2.5%) in the gap.", "Another code, our DFT code, with its own PAW files, puts the polar, antipolar and tetragonal crystals' r²SCAN+rVV10 energies over the monoclinic's within 2.1 meV per cation of VASP's, and within 3.5%."], "doubts": ["Some of these results are doubtful; see the notes after them."], "thickness_at_the_crystal's_density_nm": 1.47, "r²SCAN+rVV10_phase": "Of the 53 bonds that its middle has as cut, it has broken 0, and it has made 0 new. As vectors they lie 0.10 Å from the crystal's. The coordination there is 6.7. So it keeps its phase.", "energies": {"about": "The film's energy over that of its crystal and the gases, for the area of its two faces, so it's their mean. The cell takes up 4 NH3 and gives off 4 H2O, as free molecules at 0 K.", "excess_energy_J_per_m2": {"r²SCAN+rVV10": 2.418, "r²SCAN": 2.181, "PBEsol": 2.016, "LDA": 2.266, "one-shot HSE06": 1.975, "spread_as_percent_of_the_main_value": 18}, "the_compound's_usual_phase": "monoclinic (P2₁/c)", "the_film's_energy_over_that_phase's_crystal_and_the_gases_meV_per_cation": {"r²SCAN+rVV10": 722.7, "r²SCAN": 673.2, "PBEsol": 625.3, "LDA": 683.8, "one-shot HSE06": 625.4}, "its_own_crystal's_part_of_that_meV_per_cation": {"r²SCAN+rVV10": 44.8, "r²SCAN": 61.7, "PBEsol": 60.0, "LDA": 48.6, "one-shot HSE06": 71.9}, "coverage": "4.45 × (O replaced by NH) per nm²", "energy_of_the_change_from_the_bare_film_eV": {"for": "each (O replaced by NH)", "r²SCAN+rVV10": 0.918, "r²SCAN": 0.952, "PBEsol": 0.833, "LDA": 0.837, "one-shot HSE06": 0.866, "methods_agree_on_the_sign": "yes"}}, "r²SCAN+rVV10_stress": {"about": "The film's stress beyond its crystal's, as the mean of its two faces. It's positive where a face would shrink, and x is along the cell's first axis.", "excess_stress_N_per_m": {"xx": 2.67, "yy": 3.5, "xy": 0.1}}, "r²SCAN+rVV10_polarisation": {"the_crystal's_bound_charge_by_formal_charges": "0.91 e on each face of the cell (33 μC/cm²), positive on the bottom", "cations'_mean_shift_against_the_anions_along_x_y_and_the_normal_A": {"in_the_crystal": [0.204, -0.114, -0.168], "in_the_film's_middle": [0.204, -0.099, -0.066]}, "about_that_shift": "The film's is the crystal's, plus the mean change in each middle cation's offset from the centre of the 8 anions that are its nearest in the unstrained crystal. ", "that_shift_in_the_middle_along_the_crystal's_as_percent_of_it": 77}, "levels_eV": {"the_top's_vacuum_over_the_bottom's": {"r²SCAN+rVV10": 1.49, "r²SCAN": 1.49, "PBEsol": 1.38, "LDA": 1.4}, "about_the_edges": "Against the vacuum beside each face. The film's own edges are its last filled and first empty levels, wherever in the film they lie. The crystal's edges are those of the bulk, placed by the mean potential at the middle layers' cations, so they leave out surface states and confinement.", "the_film's_own_edges": {"r²SCAN+rVV10": {"top": {"ionisation_energy": 6.17, "electron_affinity": 2.86}, "bottom": {"ionisation_energy": 4.68, "electron_affinity": 1.37}, "gap": 3.31}, "one-shot HSE06": {"top": {"ionisation_energy": 6.88, "electron_affinity": 2.52}, "bottom": {"ionisation_energy": 5.39, "electron_affinity": 1.03}, "gap": 4.36}}, "the_crystal's_edges": {"r²SCAN+rVV10": {"top": {"ionisation_energy": 6.81, "electron_affinity": 1.83}, "bottom": {"ionisation_energy": 5.32, "electron_affinity": 0.34}, "gap": 4.98}, "one-shot HSE06": {"top": {"ionisation_energy": 7.56, "electron_affinity": 1.33}, "bottom": {"ionisation_energy": 6.07, "electron_affinity": -0.16}, "gap": 6.23}}, "change_in_the_crystal's_ionisation_energy_from_the_bare_film_as_the_faces'_mean": {"r²SCAN+rVV10": -1.34, "one-shot HSE06": -1.33, "methods_agree_on_the_sign": "yes"}}, "r²SCAN+rVV10_structure": {"about": "Coordinations are Hoppe's effective ones, with their weighted bond lengths. An anion's charge is Bader's, with its hydrogens'. A face's anions are those down to 1.2 Å under its outer layer of cations.", "space_group_within_0.05_A": "P1", "its_cut_leaves_two_like_faces": false, "the_crystal": {"coordination": 6.8, "bond_A": 2.131, "bader_charge_e": 2.67, "anions": ["4 O on 3 cations at 2.10 Å, -1.32 e", "4 O on 4 cations at 2.17 Å, -1.34 e"]}, "layers_of_cations_from_the_top": {"coordination": [5.8, 6.7, 6.7, 6.7, 5.7], "bond_A": [2.113, 2.143, 2.128, 2.122, 2.131], "bader_charge_e": [2.62, 2.63, 2.65, 2.66, 2.6]}, "spacings_between_them_A": [2.933, 2.923, 2.954, 2.947], "their_changes_from_the_crystal's_percent": [-0.2, -0.5, 0.5, 0.3], "each_face's_anions_and_any_foreign_ones_inside": {"top": ["1 NH2 on 2 cations at 2.29 Å, -0.62 e", "1 O on 2 cations at 1.99 Å, -1.27 e", "4 O on 3 cations at 2.14 Å, -1.34 e", "2 O on 4 cations at 2.17 Å, -1.33 e"], "bottom": ["2 NH on 3 cations at 2.28 Å, -1.25 e", "1 O on 2 cations at 2.01 Å, -1.29 e", "3 O on 3 cations at 2.13 Å, -1.35 e", "2 O on 4 cations at 2.18 Å, -1.35 e"], "inside": ["1 N on 4 cations at 2.12 Å, -1.68 e"]}, "cell_A": [[7.108, 0.0, 0.0], [3.538, 6.319, 0.0], [0.0, 0.0, 30.0]], "fractional_positions": {"H": "0.2086 0.1731 0.7660; 0.2933 0.3430 0.7631; 0.3107 0.3901 0.2369; 0.7445 0.9109 0.2340", "N": "0.2388 0.2628 0.7442; 0.3253 0.3617 0.5772; 0.2926 0.4070 0.2708; 0.7672 0.9012 0.2676", "O": "0.7400 0.9522 0.7263; 0.3025 0.8629 0.7197; 0.7900 0.3300 0.7176; 0.1451 0.6310 0.7027; 0.6637 0.6824 0.6770; 0.5088 0.2652 0.6656; 0.1286 0.1831 0.6652; 0.9301 0.9457 0.6376; 0.3931 0.6491 0.6280; 0.9774 0.5456 0.6239; 0.4709 0.9893 0.6209; 0.7964 0.3371 0.6010; 0.7868 0.8607 0.5668; 0.1830 0.9439 0.5643; 0.5863 0.6331 0.5375; 0.0514 0.3270 0.5272; 0.6538 0.2193 0.5234; 0.1235 0.6815 0.5192; 0.4621 0.0184 0.4994; 0.9909 0.0406 0.4771; 0.4459 0.5453 0.4679; 0.8304 0.6371 0.4646; 0.2421 0.3186 0.4387; 0.7143 0.0180 0.4290; 0.3087 0.9057 0.4247; 0.7872 0.3615 0.4213; 0.1216 0.7047 0.4016; 0.6506 0.7253 0.3796; 0.1019 0.2235 0.3684; 0.4891 0.3225 0.3658; 0.8932 0.0078 0.3406; 0.9743 0.5822 0.3296; 0.3851 0.6898 0.3295; 0.4498 0.0448 0.3258; 0.7719 0.3996 0.2907; 0.1496 0.9980 0.2692", "Hf": "0.9756 0.9925 0.7006; 0.9801 0.4682 0.6945; 0.4701 0.0148 0.6938; 0.4675 0.5454 0.6920; 0.6578 0.6736 0.6020; 0.6381 0.1661 0.6004; 0.1421 0.2160 0.5962; 0.1278 0.6978 0.5913; 0.3227 0.3546 0.5072; 0.3094 0.8455 0.5014; 0.7998 0.9002 0.4979; 0.7863 0.3887 0.4937; 0.9812 0.0382 0.4058; 0.9739 0.5255 0.4031; 0.4583 0.5846 0.4000; 0.4457 0.0757 0.3974; 0.6533 0.7219 0.3108; 0.6158 0.2184 0.3040; 0.1221 0.2514 0.3010; 0.1015 0.7694 0.2976"}}, "notes_on_the_results": {"doubts": ["By formal charges, the crystal's polarisation and any moved ions leave over 11 μC/cm² on each face. So its energy and stress include those of the field and the changed polarisation throughout it, and aren't its faces' own."]}, "run_times": ["a crystal's r²SCAN+rVV10 relaxation in VASP, with steps from PET-MAD (12 atoms): 430 s on 8 vCPUs (AMD EPYC).", "a search of the faces with the learned potential PET-MAD, 5 runs (60 to 64 atoms): 342 to 694 s each on 16 vCPUs (AMD EPYC, Intel Xeon).", "a film's r²SCAN+rVV10 relaxation in VASP, with steps from PET-MAD, 9 runs (60 to 64 atoms): 655 to 1,278 s each on 16 vCPUs (AMD EPYC, Intel Xeon).", "relaxations with the learned potential PET-MAD, 3 runs (60 to 64 atoms): 36 to 81 s each on 8 vCPUs (AMD EPYC, Intel Xeon).", "a film's single points in VASP, in r²SCAN+rVV10, r²SCAN, PBEsol and the LDA, with Bader's charges by critic2, 2 runs (60 to 64 atoms): 958 to 1,190 s each on 16 vCPUs (Intel Xeon).", "a film's one-shot HSE06 single point in VASP, after one in r²SCAN+rVV10, 2 runs (60 to 64 atoms): 1,053 to 1,341 s each on 16 vCPUs (AMD EPYC, Intel Xeon).", "a crystal's single points in VASP, in r²SCAN+rVV10, r²SCAN, PBEsol and the LDA, with Bader's charges by critic2, 2 runs (12 atoms): 207 to 257 s each on 8 vCPUs (AMD EPYC).", "a crystal's one-shot HSE06 single point in VASP, after one in r²SCAN+rVV10, 3 runs (12 atoms): 124 to 188 s each on 8 vCPUs (AMD EPYC).", "a crystal's r²SCAN+rVV10 relaxation in VASP, with steps from PET-MAD (12 atoms): 473 s on 16 vCPUs (AMD EPYC).", "a crystal's single points in VASP, in r²SCAN+rVV10, r²SCAN, PBEsol and the LDA, with Bader's charges by critic2 (12 atoms): 176 s on 16 vCPUs (AMD EPYC).", "a molecule's r²SCAN+rVV10 relaxation in VASP, and its single points in the other functionals, 2 runs (3 to 4 atoms): 344 to 457 s each on 16 vCPUs (AMD EPYC, Intel Xeon)."]}